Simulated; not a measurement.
{"material": "amorphous SiO₂/largely crystalline HfO₂ with an oxide layer of 50% Be and 50% Ho, at 10.9×10¹⁴ cations/cm²", "family": "thinner and thicker dipole layers between amorphous silica and largely crystalline hafnia", "design": {"dopant": "Ho", "codopant": "Be", "share": 50, "cations": 12}, "added_cations_1e14_per_cm2": {"Be": 5.44, "Ho": 5.44}, "method": "Learned potentials made this structure. NEP89 quenched the two films, and PET-MAD relaxed them, and then, with every mass set to 25 u, melted the middle of the stack at 5000 K, held it at 3200 K for 4.5 ps, cooled it to 1400 K in 9 ps and then to 100 K, and relaxed it. r²SCAN in our DFT code at 500 eV (PAW, Γ point, dipole correction) then relaxed it for up to 12 steps, towards 0.12 eV/Å. Atoms tagged 0 stayed where the potentials put them, and those tagged 2 moved as one body. The undoped stacks' and crystalline oxides' values were calculated beforehand in our DFT code, with the same PAW files. A threshold shift is the vacuum step of a blank, which is the same stack with a layer of HfO₂, less this stack's. The learned potential is poor for open 4f shells, so it melted Y in place of Ho, and only the DFT relaxation tells the two apart. There Ho is trivalent, with its 4f electrons held in the core, so their levels are left out of the gap. The blank's layer has as many cations as this one. What HSE06 adds to the blank is taken from a blank with eight. No cell was tested for whether bonds still join the silica to the hafnia.", "check_against_measurements": {"summary": "At these doses this method failed its check, on La, Al and Y. With 4 cations their shifts from the blank were 0.165 V off (root mean square), where predicting no shift gives 0.166, and with 12 they were 0.37 V off, against 0.29. From the stack with no layer, which wasn't the check's zero, they were 0.05 and 0.20 V off. At both doses the three came out in the measured order, and differences between them were 0.04 and 0.31 V off, against 0.26 and 0.47 for predicting none. The measured values were interpolated or scaled from other doses. The other elements, and the gap, thickness and energy, are unchecked.", "properties": {}}, "limits": "There is no silicon channel, gate metal or fixed charge, and the layer was put at the interface by hand. The potentials have no explicit long-range electrostatics. PET-MAD's energies favour large dipoles more than r²SCAN's do, so it probably exaggerates differences between layers. The slab's free faces can set its gap. The melt's height is fixed by an assumed volume for each oxide, which the added thickness mostly repeats.", "caution": "Some of these results are doubtful; see the notes after them.", "zero_of_the_shifts": "The blank only adds HfO₂ to HfO₂, which should shift nothing, yet its vacuum step lies 0.41 ± 0.05 V from that of the stack with no layer, for an unknown cause. So the zero of these shifts is unsure by about that much, and those from the blank were mostly more negative than the measured ones. This layer's mean shift is negative from the blank and positive from the stack with no layer, so the calculation doesn't show which way it moves a threshold.", "cells": 128, "threshold_shift_V": {"mean": -0.375, "standard_error": 0.075}, "added_thickness_angstrom": {"mean": 2.695, "standard_error": 0.022}, "slab_gap_r2SCAN_plus_HSE06_opening_eV": {"mean": 5.002, "standard_error": 0.044}, "energy_per_cation_from_crystalline_oxide_eV": {"mean": 0.205, "standard_error": 0.019}, "single_cells_shifts_V": [-1.11, -0.44, 0.57, -0.69, -1.31, -0.31, 1.42, 0.24, -0.27, -0.7, -0.11, -0.57, 0.71, -0.36, 0.58, -0.81, 0.86, -0.02, -0.01, -0.83, -0.92, -1.35, -0.92, -0.88, -0.85, -0.05, 0.05, -0.12, -2.56, -0.79, -1.0, 1.29, -1.54, -1.8, -0.79, 0.15, -0.81, -0.19, 0.63, -2.19, -0.35, 0.47, -1.56, -1.35, 0.0, -0.23, -0.59, -0.16, 1.04, -0.47, -1.78, -1.27, -0.64, 0.22, 0.35, -0.12, 2.29, 0.14, -0.09, 0.29, -1.93, -1.63, -0.44, -0.86, -0.47, 0.33, 0.67, -0.98, -1.19, -1.48, -0.8, -0.51, 1.06, -0.34, 0.45, -1.25, -1.4, -0.38, -0.89, -0.55, 0.32, -1.11, -0.36, 0.51, -0.61, -0.64, -0.19, -0.8, 0.35, -1.58, 0.39, -0.21, -0.4, -0.63, -0.62, -0.7, 0.34, -0.42, 0.09, 1.48, -1.56, -1.02, 0.28, -1.03, -0.05, -1.03, -0.14, 0.75, 0.61, -0.12, -1.45, -1.66, 1.46, -0.57, 0.84, -1.66, 0.48, 1.39, -0.07, -0.75, 0.24, -0.07, -0.82, -0.29, -0.66, -1.69, -0.66, 0.27], "report": "Means over 128 cells, each ± its standard error. Learned potentials melted, quenched and relaxed them, and r²SCAN relaxed their middles further.\nThreshold shift from the blank: −0.37 ± 0.07 V. Single cells scatter by 0.84 V, with quartiles of −0.88, −0.41 and +0.23 V.\nThat is a dipole of −0.09 ± 0.02 D for each added cation, counted positive where the hafnia's side is positive.\nFrom the stack with no layer, the shift would be +0.04 ± 0.09 V. At this dose that zero came nearer the measurements, on the three elements that were compared. The two zeros give opposite signs here.\nFormal ionic charges on the same atoms, with no electronic screening, would give −0.84 ± 0.29 V from the blank.\nIn 4 of the cells, HSE06 at fixed atoms moves the shift by −0.04 ± 0.02 V. That isn't included.\nNo measured shift was compared for Be.\nNo measured shift was compared for Ho.\nBe: effective coordination number 3.2, with Be–O bonds of 1.58 Å. Of its oxygens, 43% also bind Si and 47% Hf. Its depths have a standard deviation of 2.3 Å.\nHo: effective coordination number 5.3, with Ho–O bonds of 2.25 Å. Of its oxygens, 43% also bind Si and 56% Hf. Its depths have a standard deviation of 1.9 Å.\nAgainst the stack with no layer, Si–O–Si bridges change by −3.4 ± 0.2 a cell, and oxygens on just one Si by +6.8 ± 0.4. Against the blank, whose HfO₂ itself opens about two bridges, they change by −1.0 ± 0.2 and +2.0 ± 0.4.\nThickness added to the stack with no layer: +2.69 ± 0.02 Å. The melt was held 2.79 Å taller, by an assumed 25.6 Å³ for each added cation with its oxygen, so this thickness mostly repeats an input.\nGap of the whole slab: 5.00 ± 0.04 eV, against 5.10 in the blank. It is r²SCAN's mean of 3.97 eV, plus the 1.04 eV that HSE06 adds in 4 of the cells.\nIn r²SCAN the highest filled state lies 94% on O, with 30% in the two unmelted outer layers. In r²SCAN the lowest empty state lies 47% on Hf, 46% on O, with 68% in the two unmelted outer layers. A state's shares are as our DFT code divides it among the atoms, and another division would give other shares.\nEnergy to take in a cation from BeO (space group 186, relaxed in r²SCAN in VASP) and Ho₂O₃ (space group 206, relaxed in r²SCAN in VASP): +0.21 ± 0.02 eV. It includes what the fast quench leaves in the glass.\nThe learned potential is poor for open 4f shells, so it melted Y in place of Ho, and only the DFT relaxation tells the two apart. There Ho is trivalent, with its 4f electrons held in the core, so their levels are left out of the gap.\nThe blank's layer has as many cations as this one. What HSE06 adds to the blank is taken from a blank with eight. No cell was tested for whether bonds still join the silica to the hafnia.\nr²SCAN's root mean square force on the melted atoms was 0.21 eV/Å before it relaxed them. The largest force left in a cell has a median of 0.10 eV/Å, and is at most 1.47.", "notes_on_the_results": {"known_limit": "Where our DFT code holds a lanthanide's 4f shell in the core, it uses pslibrary's PAW files with an added f projector. That projector was set by agreement with VASP, so a repeat in VASP isn't wholly independent. "}, "run_times": ["melt and quench of 2 cells with the learned potential PET-MAD, 64 runs (171 atoms): 2,297 to 5,352 s each on 4 vCPUs (AMD EPYC, Intel Xeon).", "r²SCAN relaxation in our DFT code, 128 runs (171 atoms): 134 to 730 s each on 16 vCPUs (AMD EPYC, Intel Xeon).", "HSE06 single point in our DFT code, 4 runs (171 atoms): 404 to 484 s each on 16 vCPUs (AMD EPYC)."]}